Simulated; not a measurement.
{"formula": "Nb2Co2Pd", "space_group": "P4/mbm", "property": "magnetocrystalline anisotropy and orbital moments", "method": {"name": "r²SCAN with spin–orbit coupling, in the projected form, by second variation, summed by tetrahedra, without the spins' canting", "program": "dft", "known_error": "On 20 ferromagnetic metals in our tests, given their measured structures and orders, it had the measured easy direction for 16 and the anisotropy constant within a factor of two for 10, but another order can reverse its sign. r²SCAN has no unique form for spins that can tilt. On 60 random magnets with small cells, in the DFT code but with smearing, older PAW data and coarser k-meshes, the spin–orbit part in its multicollinear form, which we trust less, differed from the projected form's by a median of 21%, and had the other sign for 6."}, "notes": ["The anisotropy is for 0 K, and includes the dipolar energy. We haven't tested the orbital moments against measurements.", "The remaining notes are on the crystal's structure and ground state.", "r²SCAN puts the magnetic metals Cr, Fe and Co too low in energy beside many of their compounds, so one that has been made can seem unstable, most of all where that element is among its competing phases.", "r²SCAN can give a metal moments that are too large, or that the real one lacks, and can choose the wrong order."], "caution": "Some of these results are doubtful; see the notes after them.", "values": {"anisotropy_constant_MJ_per_m3": 0.0078, "anisotropy_energy_meV_per_magnetic_atom": 0.0017, "easy_axis": "c", "direction_is_clear_of_the_k_point_error": false, "orbital_moments_μB": {"spins along c": {"Co": 0.03}, "spins along a": {"Co": 0.032}}}, "structure": {"cell": {"a": 6.906, "c": 2.988}, "sites": [["Nb", "4g", 0.1704, 0.6704, 0], ["Co", "4h", 0.3696, 0.8696, 0.5], ["Pd", "2b", 0, 0, 0.5]], "relaxed_in": "r²SCAN", "starting_structure": "a calculated one from the Alexandria database"}, "ground_state": {"method": "r²SCAN", "program": "dft", "energy_above_hull_meV_per_atom": 51, "magnetic_order": "antiferromagnetic"}, "notes_on_the_results": {"notes": ["In the calculated order, spins are parallel out to 2.99 Å, and opposed in all of the Co–Co pairs at 3.83 Å and in none at 3.93 Å. The real crystal's pattern can be another.", "Spin–orbit coupling is added to the collinear state by second variation. In r²SCAN the spin moments within atomic spheres are Co ±0.82 μB.", "The easy axis comes out as c. Spins at right angles to it, along a, cost 0.0017 meV per magnetic atom more, so K = 0.0078 MJ/m³, to within about 0.0152 from the k-points and how they are summed. K is too near its error, so which direction is easier isn't settled.", "In meV per magnetic atom, the energy along a less that along c is made of −0.0061 from spin–orbit coupling in second variation with smearing, +0.0046 from removing the smearing and +0.0033 from the dipolar fields between the atoms (without a sample's shape). Half the change in each element's spin–orbit energy is Nb +0.0094, Co −0.0136, Pd +0.0009. That splits what two elements cause together equally between them, and would add up to the first part if second order were exact. Here the shares add up to −0.0034, which is far from it, so they are at best a rough guide to which element causes the anisotropy.", "Orbital moments are means over a site's atoms, projected on orthogonalised (Löwdin) atomic orbitals, in second variation, and positive where parallel to the atom's spin.", "The elements' parts nearly cancel, so second variation may be far off a self-consistent result.", "The dipolar part is summed over the spin density of the run without spin–orbit coupling. It leaves out each atom's field on itself, taking an atom to be all the points that lie nearest to it. With touching spheres as the atoms, it would be +0.0031 meV per magnetic atom, in place of +0.0033.", "In its projected form, r²SCAN sees the spin density only along the direction that is being tested, so a tilt of the spins away from that direction has no exchange field. Symmetry lets the spins cant when they lie along some of these directions. The projected form leaves out the energy of that canting, which can exceed the whole anisotropy, and reverse its sign.", "The finest k-mesh has 2,048 points. The directions' energies are summed on it by tetrahedra, which have no smearing but converge more slowly with the k-mesh. The density, the spin and orbital moments and the elements' shares have a Gaussian smearing of 0.1 eV. The PAW data and the cutoff, of 561 eV, are the defaults of the DFT code."]}, "run_times": {"this_property": ["r²SCAN single point (10 atoms, 256 k-points, spin-polarised): 40 s on 4 vCPUs (Intel Xeon).", "NumPy and SciPy, dipolar sum over the spin density: 7 s on 4 vCPUs (Intel Xeon).", "r²SCAN single point with force-theorem magnetic anisotropy, continued from the converged state (10 atoms, 256 k-points, 2,048-point k-mesh for the non-self-consistent bands, spin-polarised): 6.0 min on 4 vCPUs (Intel Xeon).", "Together these used 27 vCPU-minutes."]}}